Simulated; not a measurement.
{"material": "amorphous SiO₂/largely crystalline HfO₂ with an oxide layer of B, at 10.9×10¹⁴ cations/cm²", "family": "thinner and thicker dipole layers between amorphous silica and largely crystalline hafnia", "design": {"dopant": "B", "codopant": null, "share": 50, "cations": 12}, "added_cations_1e14_per_cm2": {"B": 10.88}, "method": "Learned potentials made this structure. NEP89 quenched the two films, and PET-MAD relaxed them, and then, with every mass set to 25 u, melted the middle of the stack at 5000 K, held it at 3200 K for 4.5 ps, cooled it to 1400 K in 9 ps and then to 100 K, and relaxed it. r²SCAN at 500 eV (PAW, Γ point, dipole correction) then relaxed it for up to 12 steps, towards 0.12 eV/Å. Atoms tagged 0 stayed where the potentials put them, and those tagged 2 moved as one body. The undoped stacks' and crystalline oxides' values were calculated beforehand in the DFT code, with the same PAW files. A threshold shift is the vacuum step of a blank, which is the same stack with a layer of HfO₂, less this stack's. The blank's layer has as many cations as this one. What HSE06 adds to the blank is taken from a blank with eight. No cell was tested for whether bonds still join the silica to the hafnia.", "check_against_measurements": "At this dose the method failed its check. With La, Al and Y, mean shifts from the blank were 0.37 V off, where predicting no shift gives 0.29, though the three came out in the measured order. From the stack with no layer, which wasn't the check's zero, they were 0.20 V off. The measured values were interpolated or scaled from other doses, and the other elements and quantities are unchecked at this one. No measured shift was compared for B.", "limits": "There is no silicon channel, gate metal or fixed charge, and the layer was put at the interface by hand. The potentials have no explicit long-range electrostatics. PET-MAD's energies favour large dipoles more than r²SCAN's do, so it probably exaggerates differences between layers. The slab's free faces can set its gap. The melt's height is fixed by an assumed volume for each oxide, which the added thickness mostly repeats.", "note": "This is one small glass. Its step scatters from glass to glass by 0.6 to 1.2 V, depending on the layer, so only the mean of many is a prediction. A state's shares are as the DFT code divides it among the atoms, and another division would give other shares.", "zero_of_the_shifts": "The blank only adds HfO₂ to HfO₂, which should shift nothing, yet its vacuum step lies 0.41 ± 0.05 V from that of the stack with no layer, for an unknown cause. So the zero of these shifts is unsure by about that much, and those from the blank were mostly more negative than the measured ones. This layer's mean shift is negative from the blank and positive from the stack with no layer, so the calculation doesn't show which way it moves a threshold.", "threshold_shift_of_all_cells_V": {"mean": -0.184, "standard_error": 0.105, "cells": 127, "mean_from_the_stack_with_no_layer": 0.22}, "r2SCAN": {"vacuum_step_hafnia_less_silica_eV": -3.514, "slab_gap_eV": 2.319, "highest_filled_state_shares": {"O": 0.95, "Si": 0.02, "Hf": 0.03, "B": 0.0}, "lowest_empty_state_shares": {"O": 0.4, "Si": 0.0, "Hf": 0.6, "B": 0.0}, "threshold_shift_V": 1.598, "largest_force_left_eV_per_angstrom": 0.106, "dopants": {"B": {"effective_coordination_number": 2.92, "oxygen_bond_angstrom": 1.369, "share_of_its_oxygens_on_Si": 0.07, "share_of_its_oxygens_on_Hf": 0.67}}, "Si_O_Si_bridges": 45, "oxygens_on_one_Si": 6, "O_O_bonds": 0}, "structure_from_the_learned_potentials": {"cell_angstrom": [10.5, 10.5, 30.0], "elements": "O Si Si Si O O O Si O O O Si Si O Si O Si Si Si O Si O O Si O O O Si Si O O O O O Si O O Si O O Si O O O O Si O O Si O O O O Si O Si O O O Si Si O O Si O O O O O O O O O O O O O O O Hf O O O Hf O O O Hf O O Hf O Hf O O O O Hf O O O Hf O O Hf O O Hf Hf Hf O O O Hf O Hf O O O O O Hf Hf Hf Hf O O O Hf Hf O O Hf O O O Hf Hf Hf O Hf O O O O O O B O O B B O O B B O B O B B O O B O B O O O B O O O B", "tags": "001111000001101110010001101001100011101001111100110101001111100011011110122121111112121212212111211222211221211221212212121221111222122211212221111111111111111111111111111111", "positions_angstrom": [[3.377, 3.662, 6.046], [4.443, 4.417, 7.029], [7.14, 6.52, 9.242], [4.58, 1.959, 11.942], [7.793, 6.795, 12.4], [1.443, 6.392, 12.012], [4.053, 10.207, 8.494], [3.452, 9.07, 7.491], [10.32, 10.194, 5.859], [0.429, 7.787, 7.142], [9.6, 4.135, 7.357], [3.703, 8.764, 12.119], [4.818, 10.374, 9.929], [0.727, 4.237, 5.402], [4.7, 5.0, 14.029], [4.01, 1.006, 10.734], [0.933, 7.852, 11.469], [1.226, 7.245, 8.491], [0.24, 4.218, 8.476], [3.347, 4.819, 13.15], [5.361, 7.169, 6.974], [0.87, 9.965, 8.314], [9.397, 2.346, 5.368], [8.44, 7.982, 11.505], [0.757, 1.271, 10.157], [4.699, 8.564, 6.587], [5.887, 1.334, 12.678], [9.644, 3.925, 5.77], [10.428, 0.563, 8.989], [2.087, 8.936, 11.841], [9.038, 10.461, 9.587], [4.219, 6.012, 6.907], [7.773, 5.666, 8.001], [6.551, 6.678, 5.982], [0.775, 2.755, 10.787], [4.81, 3.343, 11.09], [8.295, 1.579, 11.443], [0.819, 9.331, 6.814], [3.608, 1.936, 13.232], [2.749, 7.837, 8.329], [1.814, 3.294, 6.248], [8.24, 7.498, 9.936], [2.27, 3.314, 10.597], [1.033, 5.468, 17.394], [5.973, 5.081, 13.069], [3.002, 5.95, 12.034], [6.019, 4.172, 6.637], [0.948, 5.666, 8.587], [7.829, 0.234, 10.664], [6.406, 0.28, 9.843], [9.992, 1.498, 7.736], [9.966, 8.166, 12.043], [1.41, 1.772, 5.838], [3.685, 3.994, 10.12], [2.364, 9.515, 6.363], [7.235, 5.285, 6.492], [3.912, 7.203, 12.46], [10.265, 3.685, 9.886], [0.689, 7.815, 9.883], [8.896, 2.704, 12.45], [7.148, 5.35, 11.999], [4.112, 3.984, 8.554], [5.928, 7.349, 8.502], [10.37, 1.303, 6.154], [6.644, 5.527, 10.441], [0.038, 2.79, 12.216], [1.483, 3.366, 7.846], [7.753, 9.439, 11.654], [4.605, 9.017, 10.794], [8.203, 4.135, 12.118], [3.474, 5.541, 10.541], [8.346, 4.826, 5.375], [1.477, 7.743, 17.948], [3.362, 5.292, 22.814], [10.361, 0.04, 22.811], [8.563, 1.477, 20.891], [6.861, 7.819, 22.624], [2.274, 4.004, 16.196], [1.779, 9.933, 17.194], [3.266, 7.943, 20.524], [7.245, 9.283, 18.638], [1.618, 1.418, 21.001], [7.123, 1.884, 18.844], [10.362, 3.818, 24.2], [1.549, 9.174, 20.69], [8.61, 2.524, 24.571], [10.204, 6.605, 18.997], [1.611, 1.154, 23.094], [5.31, 9.268, 20.799], [5.111, 7.776, 24.579], [3.362, 3.816, 24.197], [6.02, 2.846, 16.921], [5.113, 1.153, 23.094], [8.76, 4.037, 20.637], [1.713, 6.728, 20.949], [6.881, 4.165, 18.739], [3.36, 2.565, 22.61], [8.665, 0.249, 19.103], [4.793, 1.149, 20.788], [1.615, 4.964, 24.631], [3.361, 0.038, 22.808], [8.612, 6.41, 23.111], [1.611, 2.524, 24.564], [4.959, 3.819, 15.126], [9.682, 1.703, 15.623], [8.612, 10.22, 24.628], [10.362, 5.294, 22.818], [7.101, 8.128, 20.618], [10.361, 9.073, 24.206], [1.534, 0.135, 19.293], [3.55, 9.949, 19.542], [5.112, 2.522, 24.566], [10.354, 2.569, 22.613], [5.328, 5.524, 19.116], [5.112, 4.963, 24.629], [10.328, 7.967, 20.475], [10.353, 7.82, 22.625], [8.609, 7.777, 24.586], [6.776, 7.032, 18.819], [6.86, 2.567, 22.611], [9.913, 3.217, 16.908], [8.611, 1.157, 23.096], [7.123, 3.035, 20.563], [5.114, 6.405, 23.107], [6.863, 3.816, 24.199], [8.583, 6.831, 21.057], [5.043, 6.6, 20.923], [6.502, 0.149, 15.408], [4.816, 0.654, 14.309], [3.362, 9.072, 24.203], [6.864, 5.292, 22.816], [1.613, 10.219, 24.625], [10.338, 2.88, 20.594], [5.11, 10.219, 24.626], [1.609, 7.777, 24.578], [8.613, 4.965, 24.632], [1.205, 3.165, 17.651], [3.214, 2.705, 20.383], [6.862, 9.071, 24.205], [2.696, 1.867, 18.641], [1.612, 6.406, 23.108], [6.862, 0.039, 22.811], [3.359, 7.817, 22.622], [4.916, 3.85, 20.292], [1.481, 3.796, 19.809], [8.403, 0.646, 16.854], [8.35, 9.083, 15.714], [1.104, 8.701, 17.036], [5.641, 8.332, 17.169], [4.568, 6.363, 14.929], [5.192, 3.875, 16.462], [4.387, 7.844, 17.39], [4.062, 7.227, 18.615], [0.091, 8.411, 16.194], [3.454, 6.85, 15.504], [1.875, 5.276, 16.26], [4.719, 4.813, 17.343], [7.64, 10.265, 15.953], [8.639, 9.374, 20.733], [4.599, 10.343, 20.342], [0.676, 6.608, 18.103], [4.192, 9.564, 13.408], [10.404, 1.607, 19.004], [6.606, 8.215, 18.099], [1.213, 1.539, 16.317], [9.714, 9.291, 15.552], [3.532, 7.923, 16.35], [2.203, 6.274, 15.408], [10.283, 9.565, 18.936], [6.696, 2.953, 18.069], [10.19, 10.37, 14.922], [3.355, 0.56, 15.762], [8.791, 2.376, 14.031], [2.172, 0.534, 16.296]]}, "structure_after_r2SCAN": {"cell_angstrom": [10.5, 10.5, 30.0], "elements": "O Si Si Si O O O Si O O O Si Si O Si O Si Si Si O Si O O Si O O O Si Si O O O O O Si O O Si O O Si O O O O Si O O Si O O O O Si O Si O O O Si Si O O Si O O O O O O O O O O O O O O O Hf O O O Hf O O O Hf O O Hf O Hf O O O O Hf O O O Hf O O Hf O O Hf Hf Hf O O O Hf O Hf O O O O O Hf Hf Hf Hf O O O Hf Hf O O Hf O O O Hf Hf Hf O Hf O O O O O O B O O B B O O B B O B O B B O O B O B O O O B O O O B", "tags": "001111000001101110010001101001100011101001111100110101001111100011011110122121111112121212212111211222211221211221212212121221111222122211212221111111111111111111111111111111", "positions_angstrom": [[3.377, 3.662, 6.046], [4.443, 4.417, 7.029], [7.139, 6.531, 9.228], [4.534, 2.023, 11.916], [7.776, 6.849, 12.401], [1.39, 6.449, 11.998], [4.053, 10.207, 8.494], [3.452, 9.07, 7.491], [10.32, 10.194, 5.859], [0.429, 7.787, 7.142], [9.6, 4.135, 7.357], [3.653, 8.82, 12.107], [4.811, 10.422, 9.913], [0.727, 4.237, 5.402], [4.624, 5.127, 13.984], [4.012, 1.086, 10.681], [0.891, 7.906, 11.444], [1.226, 7.245, 8.491], [0.24, 4.218, 8.476], [3.289, 4.891, 13.108], [5.361, 7.169, 6.974], [0.87, 9.965, 8.314], [9.397, 2.346, 5.368], [8.412, 8.028, 11.484], [0.748, 1.277, 10.166], [4.699, 8.564, 6.587], [5.823, 1.385, 12.682], [9.644, 3.925, 5.77], [10.428, 0.563, 8.989], [2.043, 8.993, 11.821], [9.041, 10.469, 9.602], [4.219, 6.012, 6.907], [7.773, 5.666, 8.001], [6.551, 6.678, 5.982], [0.757, 2.763, 10.788], [4.78, 3.423, 11.107], [8.24, 1.624, 11.418], [0.819, 9.331, 6.814], [3.523, 1.98, 13.183], [2.749, 7.837, 8.329], [1.814, 3.294, 6.248], [8.231, 7.52, 9.929], [2.25, 3.336, 10.617], [0.918, 5.635, 17.32], [5.938, 5.181, 13.084], [2.943, 6.006, 11.978], [6.019, 4.172, 6.637], [0.948, 5.666, 8.587], [7.814, 0.262, 10.639], [6.398, 0.316, 9.819], [9.992, 1.498, 7.736], [9.932, 8.237, 12.026], [1.41, 1.772, 5.838], [3.651, 4.028, 10.104], [2.364, 9.515, 6.363], [7.235, 5.285, 6.492], [3.865, 7.25, 12.412], [10.251, 3.686, 9.886], [0.663, 7.838, 9.866], [8.842, 2.761, 12.4], [7.108, 5.419, 11.992], [4.112, 3.984, 8.554], [5.928, 7.349, 8.502], [10.37, 1.303, 6.154], [6.607, 5.577, 10.444], [-0.012, 2.805, 12.213], [1.483, 3.366, 7.846], [7.711, 9.478, 11.642], [4.594, 9.099, 10.825], [8.156, 4.195, 12.096], [3.409, 5.581, 10.494], [8.346, 4.826, 5.375], [1.345, 7.904, 17.952], [3.182, 5.453, 22.759], [10.181, 0.202, 22.756], [8.395, 1.652, 20.858], [6.681, 7.98, 22.568], [2.107, 4.156, 16.076], [1.625, 10.081, 17.154], [3.093, 8.097, 20.456], [7.051, 9.487, 18.611], [1.448, 1.589, 20.954], [7.015, 2.095, 18.812], [10.182, 3.979, 24.144], [1.375, 9.333, 20.646], [8.43, 2.685, 24.516], [10.054, 6.749, 18.93], [1.432, 1.315, 23.038], [5.126, 9.423, 20.778], [4.931, 7.937, 24.524], [3.182, 3.977, 24.141], [5.859, 3.006, 16.918], [4.933, 1.314, 23.038], [8.618, 4.21, 20.622], [1.538, 6.888, 20.903], [6.746, 4.374, 18.694], [3.18, 2.726, 22.555], [8.504, 0.431, 19.037], [4.607, 1.297, 20.751], [1.435, 5.125, 24.575], [3.182, 0.199, 22.752], [8.432, 6.571, 23.056], [1.431, 2.685, 24.509], [4.835, 3.961, 15.104], [9.575, 1.823, 15.573], [8.432, 10.382, 24.572], [10.182, 5.455, 22.763], [6.935, 8.308, 20.564], [10.181, 9.234, 24.151], [1.365, 0.296, 19.235], [3.373, 10.1, 19.507], [4.932, 2.684, 24.51], [10.174, 2.73, 22.557], [5.166, 5.695, 19.048], [4.932, 5.124, 24.574], [10.16, 8.129, 20.397], [10.173, 7.982, 22.569], [8.429, 7.938, 24.53], [6.59, 7.23, 18.758], [6.68, 2.728, 22.556], [9.774, 3.351, 16.871], [8.431, 1.318, 23.041], [6.98, 3.228, 20.525], [4.934, 6.566, 23.052], [6.683, 3.977, 24.144], [8.4, 7.001, 21.0], [4.857, 6.749, 20.878], [6.398, 0.262, 15.428], [4.716, 0.722, 14.271], [3.182, 9.233, 24.147], [6.684, 5.453, 22.76], [1.433, 10.38, 24.569], [10.194, 3.044, 20.534], [4.931, 10.38, 24.57], [1.429, 7.938, 24.522], [8.434, 5.126, 24.576], [1.066, 3.336, 17.56], [3.059, 2.87, 20.318], [6.682, 9.232, 24.15], [2.536, 2.012, 18.599], [1.432, 6.568, 23.052], [6.683, 0.2, 22.756], [3.179, 7.978, 22.567], [4.767, 4.006, 20.243], [1.338, 3.964, 19.77], [8.293, 0.79, 16.852], [8.235, 9.189, 15.789], [0.996, 8.83, 16.994], [5.44, 8.555, 17.139], [4.445, 6.487, 14.898], [5.029, 4.021, 16.434], [4.205, 8.014, 17.323], [3.902, 7.386, 18.552], [0.006, 8.497, 16.142], [3.312, 6.982, 15.418], [1.727, 5.432, 16.149], [4.522, 4.948, 17.319], [7.531, 10.386, 15.969], [8.468, 9.545, 20.683], [4.417, 10.493, 20.308], [0.543, 6.754, 18.051], [4.103, 9.6, 13.432], [10.244, 1.764, 18.965], [6.409, 8.426, 18.059], [1.106, 1.688, 16.268], [9.591, 9.383, 15.56], [3.359, 8.054, 16.28], [2.056, 6.424, 15.296], [10.115, 9.72, 18.889], [6.567, 3.154, 18.036], [10.031, 10.48, 14.934], [3.255, 0.685, 15.759], [8.689, 2.464, 13.994], [2.061, 0.677, 16.257]]}, "run_times": ["melt and quench of 2 cells with the learned potential PET-MAD, 64 runs (174 atoms): 2,327 to 4,877 s each on 4 vCPUs (AMD EPYC, Intel Xeon).", "r²SCAN relaxation, 128 runs (174 atoms): 106 to 581 s each on 16 vCPUs (AMD EPYC, Intel Xeon).", "HSE06 single point, 4 runs (174 atoms): 406 to 969 s each on 16 vCPUs (AMD EPYC, Intel Xeon)."]}